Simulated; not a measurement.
{"formula": "FePt", "space_group": "P4/mmm", "property": "sound speeds, the Debye temperature, and rough estimates of the thermal conductivity", "method": {"name": "Christoffel's equation for sound, starting from the crystal as relaxed in r²SCAN", "program": "dft", "run_in": "r²SCAN", "by_quantity": ["Debye temperature, longitudinal speed of sound, transverse speed of sound: r²SCAN, from the elastic constants"], "in_general": "The elastic constants, from strained cells in the ground state's own method, give the speeds and the Debye temperature. Cahill's model gives the conductivity of a glass, and Slack's formula a rough one for the crystal, with no scattering calculated and the anharmonicity guessed from Poisson's ratio. In our test on 51 measured crystals, with r²SCAN's elastic constants, Slack's was typically off by a factor of 2.6, either way. The ground state's own program gives the stresses. Our own scripts fit the elastic constants to them, and apply the published formulas."}, "structure": {"cell": {"a": 2.732, "c": 3.726}, "sites": [["Fe", "1a", 0, 0, 0], ["Pt", "1d", 0.5, 0.5, 0.5]], "relaxed_in": "r²SCAN", "starting_structure": "a measured one from the Crystallography Open Database"}, "values": {"longitudinal_sound_speed_of_a_polycrystal_in_km/s": 4.74, "shear_sound_speed_of_a_polycrystal_in_km/s": 2.43, "Debye_mean_of_the_sound_speeds_in_km/s": 2.7, "highest_sound_speed_in_any_direction_in_km/s": 5.11, "lowest_sound_speed_in_any_direction_in_km/s": 1.77, "acoustic_impedance_of_a_polycrystal_in_MRayl": 71.0, "Debye_temperature_from_the_elastic_constants_in_K": 334, "least_lattice_thermal_conductivity_at_300_K_by_Cahill's_model_in_W/(m_K)": 0.84, "lattice_thermal_conductivity_at_300_K_by_Slack's_formula_in_W/(m_K)": null}, "notes_on_the_results": {"notes": ["Sound, from the elastic constants by the DFT code's r²SCAN: in a polycrystal 4.74 km/s lengthwise and 2.43 in shear, from a bulk modulus of 218 GPa, a shear modulus of 88.6 GPa and a density of 14.98 g/cm³. Its acoustic impedance is 71.0 MRayl.", "The three waves' speeds in km/s are 5.11, 2.63 and 1.77 along a; 4.61, 2.63 and 2.63 along c. Over all directions they range from 1.77 to 5.11.", "Debye temperature: 334 K, from a mean speed of 2.70 km/s, which is over the single crystal's directions and weights the slowest waves most.", "Cahill's model gives 0.84 W/(m K) at 300 K for the conductivity that its lattice would have as a glass, which is roughly the least that it could have.", "In r²SCAN it is a metal, whose electrons carry and scatter heat, so Slack's estimate is left out."]}, "run_times": {"this_calculation": ["r²SCAN relaxation in a fixed cell for the elastic constants, 5 runs (2 atoms, 19,800 k-points, spin-polarised, 1 step): 36 s to 2.4 min each on 16 vCPUs, summing to 5.8 min."]}}